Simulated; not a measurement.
{"formula": "TlZn(SO4)Cl", "space_group": "P2_1/c", "property": "refractive index and optical absorption", "method": {"name": "r²SCAN by independent particles, moved to HSE06's gap, without excitons, local fields, phonons or spin–orbit coupling", "program": "dft", "known_error": "In our tests on 54 crystals with direct gaps over 1.2 eV, it missed the refractive index measured below the gap by 3% on average, while Abbe numbers were about a quarter too high, and absorption near the edge was often only half the measured."}, "notes": ["If p, d or f levels of Tl form a band edge, spin–orbit coupling mixes them, which can brighten a weak or forbidden transition, though not one that parity forbids, and can shrink the spread between polarisations.", "The onsets share the error of HSE06's gap. In our tests on ten halides of Tl or Pb, HSE06 without spin–orbit coupling missed the measured gap by 0.3 eV on average, either way.", "In our tests on five halides of Tl or Pb, HSE06's gap with the coupling was 0.4 to 1.0 eV narrower than the measured one.", "Coordinates of k are in the reciprocal axes of the conventional cell.", "The remaining notes are on the crystal's structure and ground state.", "The gap in r²SCAN is typically 20 to 30% too narrow, by our tests.", "With spin–orbit coupling a gap in r²SCAN is usually too narrow, so it needn't be nearer the real one than the gap without."], "caution": "Some of these results are doubtful; see the notes after them.", "values": {"refractive_index_at_long_wavelengths": 1.76, "electronic_permittivity": 3.1, "refractive_index_at_589_nm": 1.79, "refractive_index_at_589_nm_by_polarisation": {"along b": 1.77, "nearly perpendicular to the ab plane": 1.78, "at 9° from a": 1.81}, "birefringence_at_long_wavelengths": 0.036, "birefringence_at_589_nm": 0.037, "abbe_number": 40, "onset_of_direct_absorption_at_1_per_μm_eV": 5.96, "onset_above_band_gap_eV": 0.25, "onset_of_direct_absorption_at_10_per_μm_eV": 6.15, "direct_absorption_at_589_nm_per_μm": 0, "efficiency_of_an_ideal_solar_cell_0.5_μm_thick_by_direct_absorption_percent": 0.0}, "structure": {"cell": {"a": 7.223, "b": 9.594, "c": 8.113, "beta": 94.11}, "sites": [["Tl", "4e", 0.1299, 0.0888, 0.291], ["Zn", "4e", 0.4053, 0.6997, 0.4623], ["S", "4e", 0.3884, 0.0624, 0.7282], ["Cl", "4e", 0.1231, 0.682, 0.5441], ["O", "4e", 0.2054, 0.0692, 0.6416], ["O", "4e", 0.385, 0.1431, 0.886], ["O", "4e", 0.4465, 0.5838, 0.2665], ["O", "4e", 0.4648, 0.6189, 0.8729]], "relaxed_in": "r²SCAN", "starting_structure": "a measured one from the Crystallography Open Database"}, "ground_state": {"method": "r²SCAN", "program": "dft", "energy_above_hull_meV_per_atom": 0, "magnetic_order": "none"}, "notes_on_the_results": {"notes": ["Every transition is moved up by 0.78 eV, which makes the least direct gap 5.71 eV, as in HSE06. That is also its band gap.", "The transition across r²SCAN's least direct gap, at the zone-boundary point k = (0.5, 0, 0), is forbidden or nearly so: its Kane energy 2|p|²/m is under 0.01 eV. The first transition at that point whose mean Kane energy is 1 eV or more lies 0.45 eV higher.", "Some polarisation reaches 1 per μm at 5.92 eV, and at 6.03 eV all of them do, a spread of 0.11 eV. The first polarisation lies along b and the last at 28° from a, 90° apart.", "Up to 13 eV, the mean ε₂, smoothed, has peaks of 4.4 at 7.8 eV, 3.9 at 8.5 eV and 3.1 at 11.9 eV.", "Spin–orbit coupling, which is left out, narrows the least direct gap by 0.22 eV, and may move the onsets by as much."]}, "run_times": {"this_property": ["HSE06 single point with band energies (32 atoms, 12 k-points, bands at 6 k-points): 44 s on 16 vCPUs (AMD EPYC).", "r²SCAN single point with independent-particle optics, 2 runs (32 atoms, 36 k-points): 22 s (1 k-point for the optics, 67 empty bands) and 4.8 min (112 empty bands) on 16 vCPUs (AMD EPYC).", "Together these used 94 vCPU-minutes."]}}